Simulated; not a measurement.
{"formula": "Ni2Sn2Sb", "space_group": "P2_1/m", "property": "Bader charges", "method": {"name": "r²SCAN, with Bader's analysis of the density", "program": "our DFT code", "known_error": "In our tests on over 100 crystals, our DFT code's and VASP's mean charges of an element differed by 0.01 e in the median, and by about 0.3 e at most, in perchlorates, where our DFT code's match a calculation with all the electrons."}, "notes": ["Sites are numbered by element in the order of the structure's list, and are given only where an element's atoms differ by 0.05 e or more.", "A Bader charge is not an oxidation state: in a salt it's usually smaller, and in an alloy it also counts how the atoms share the space.", "Our own script averages the atoms' charges, and gives any maximum of the density on a bond between two like atoms of a non-metal or metalloid to those atoms.", "Electrons between the atoms, as in an electride, count as an atom's unless the density has a maximum there.", "The values leave out spin–orbit coupling.", "The remaining notes are on the crystal's structure and ground state.", "r²SCAN puts grey tin, the reference for Sn, about 0.1 eV per atom too far below white tin, the metal (against the real difference in Mehl et al., arXiv:2010.07168). So a metal's formation energy can be about 0.1 eV too high for each Sn atom, as our fit to measured intermetallics also finds, with a wide scatter. That changes its energy above the hull only where elemental Sn is a competing phase."], "values": {"mean_charges_e": {"Ni": -0.34, "Sn": 0.34, "Sb": 0.0}, "charges_of_unlike_sites_e": {"Sn1": 0.37, "Sn2": 0.31}, "mean_basin_volumes_Å3": {"Ni": 14.0, "Sn": 21.5, "Sb": 23.0}}, "structure": {"cell": {"a": 5.193, "b": 4.002, "c": 9.104, "beta": 95.61}, "sites": [["Ni", "2e", 0.146, 0.25, 0.4682], ["Ni", "2e", 0.2715, 0.25, 0.1642], ["Sn", "2e", 0.6105, 0.25, 0.3886], ["Sn", "2e", 0.731, 0.25, 0.0406], ["Sb", "2e", 0.958, 0.25, 0.7238]], "relaxed_in": "r²SCAN", "starting_structure": "a calculated one from the Alexandria database"}, "ground_state": {"method": "r²SCAN", "program": "our DFT code", "energy_above_hull_meV_per_atom": 145, "magnetic_order": "none"}, "run_times": {"this_property": ["Our DFT code, r²SCAN single point with Bader charges (10 atoms, 448 k-points): 33 s on 16 vCPUs (Intel Xeon)."]}}